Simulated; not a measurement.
{"formula": "Ag2CdSiSe2S2", "space_group": "C2", "property": "lattice thermal conductivity", "of": {"temperature_K": 300}, "method": {"name": "the phonons' Boltzmann equation with three-phonon, four-phonon and isotope scattering, and wave-like tunnelling between branches, on forces from r²SCAN", "program": "The DFT code, phono3py 4.13 and FourPhonon 1.3, with our own scripts for the force constants", "known_error": "In our test of r²SCAN near 300 K on 7 crystals with such strongly damped phonons, it was typically a factor of 1.4 from the measured value, and mostly too low."}, "notes": ["Se and S are ordered here on sites with like surroundings, over which a real sample may mix them at random. The conductivity is the ordered model's. Scattering by disorder is left out, so the disordered alloy's may be several times lower, above all where it mixes unlike masses.", "The conductivity is a mean over directions, for the perfect lattice as it is at 0 K, whether or not that survives to this temperature.", "The force constants were fitted to the forces in 178 randomly displaced supercells, with Born charges found by perturbation theory with r²SCAN.", "The strongest bonds set the cubic forces' share, which says little of a loosely held atom.", "The carriers' medians are weighted by the heat that each mode carries, and that of the free path needn't be the product of the other two. These medians follow whichever modes still carry the heat, so more scattering can raise them.", "Branches are counted from the lowest at each wavevector.", "The phonons' mesh has 1,210 wavevectors, and a listed mode's share of the heat is that of all its equivalent wavevectors together. The modes nearest Γ also stand for the longer waves that the mesh misses, so their shares, and those of the lowest frequencies, depend on the mesh. The four-phonon rates are sampled at random, so the lifetime and share of a mode that is scattered mostly that way can be far off.", "Tunnelling between branches is in the conductivity, and is left out of the shares of the heat and of the medians.", "The grains' walls are taken to scatter every phonon. The values by axis within one grain have the bulk crystal's tunnelling.", "Wavevectors q are in the reciprocal axes of the conventional cell.", "The remaining notes are on the crystal's structure and ground state.", "r²SCAN puts Cu's and Ag's filled d levels too high, so such a compound's gap is typically 0.6 to 1.1 eV too narrow, and can close."], "caution": "Some of these results are doubtful; see the notes after them.", "structure": {"cell": {"a": 13.061, "b": 5.675, "c": 5.685, "beta": 115.06}, "sites": [["Ag", "4c", 0.2498, 0, 0.2875], ["Cd", "2a", 0, 0.5184, 0], ["Si", "2b", 0, 0.0255, 0.5], ["Se", "4c", 0.1207, 0.7959, 0.8344], ["S", "4c", 0.1065, 0.2337, 0.3819]], "relaxed_in": "r²SCAN", "starting_structure": "a calculated one from the Open Quantum Materials Database"}, "values": {"conductivity_W_per_m_K": 0.46, "conductivity_by_axis_W_per_m_K": {"a": 0.41, "b": 0.45, "c": 0.51}, "isotopically_pure_conductivity_W_per_m_K": 0.46, "conductivity_in_100_nm_grains_W_per_m_K": 0.39, "conductivity_by_axis_within_one_100_nm_grain_W_per_m_K": {"a": 0.35, "b": 0.4, "c": 0.43}, "frequency_below_which_heat_is_carried_in_100_nm_grains_cm-1": {"50%": 29, "90%": 99}, "percent_of_heat_by_the_lowest_three_branches_in_100_nm_grains": 58, "lattice_thermal_diffusivity_mm2_per_s": 0.28, "isochoric_heat_capacity_MJ_per_m3_K": 1.6, "heat_carriers": {"median_free_path_nm": 10, "median_speed_km_per_s": 1.5, "median_lifetime_ps": 7.1, "percent_of_heat_capacity_that_carries_half_the_heat": 0.38}, "frequency_below_which_heat_is_carried_cm-1": {"50%": 22, "90%": 89}, "percent_of_heat_by_frequency_cm-1": {"0 to 20": 38, "20 to 40": 30, "40 to 60": 9, "60 to 80": 10, "80 to 100": 5, "100 to 120": 0, "120 to 140": 1, "140 to 160": 1, "160 to 180": 1, "over 180": 5}, "percent_of_heat_by_branch": {"1": 22, "2": 27, "3": 18, "4": 3, "5": 4, "6": 4, "7 to 24": 24}, "modes_that_carry_the_most_heat": [{"branch": 3, "at": "q = (1/5, 0, 0)", "equivalent_wavevectors": 2, "frequency_cm-1": 20, "speed_km_per_s": 3.3, "lifetime_ps": 18, "percent_of_heat": 4.0}, {"branch": 3, "at": "q = (0, 0, 1/11)", "equivalent_wavevectors": 2, "frequency_cm-1": 22, "speed_km_per_s": 3.4, "lifetime_ps": 16, "percent_of_heat": 3.6}, {"branch": 1, "at": "q = (0, 0, 1/11)", "equivalent_wavevectors": 2, "frequency_cm-1": 10, "speed_km_per_s": 1.7, "lifetime_ps": 57, "percent_of_heat": 3.5}, {"branch": 1, "at": "q = (1/5, 0, −1/11)", "equivalent_wavevectors": 2, "frequency_cm-1": 9, "speed_km_per_s": 1.6, "lifetime_ps": 56, "percent_of_heat": 2.9}, {"branch": 2, "at": "q = (0, 1/11, 1/11)", "equivalent_wavevectors": 4, "frequency_cm-1": 15, "speed_km_per_s": 2.2, "lifetime_ps": 17, "percent_of_heat": 2.9}, {"branch": 3, "at": "q = (0, 1/11, 0)", "equivalent_wavevectors": 2, "frequency_cm-1": 20, "speed_km_per_s": 3.3, "lifetime_ps": 13, "percent_of_heat": 2.9}, {"branch": 2, "at": "q = (0, 1/11, 0)", "equivalent_wavevectors": 2, "frequency_cm-1": 12, "speed_km_per_s": 2.0, "lifetime_ps": 32, "percent_of_heat": 2.5}, {"branch": 2, "at": "q = (0, 0, 1/11)", "equivalent_wavevectors": 2, "frequency_cm-1": 12, "speed_km_per_s": 1.9, "lifetime_ps": 30, "percent_of_heat": 2.3}], "heat_capacity_weighted_anharmonic_linewidth_percent_of_frequency": 7.7, "cubic_forces_at_classical_thermal_displacements_percent_of_harmonic": 22, "four_phonon_percent_of_heat_carrying_phonons_scattering": 32, "tunnelling_percent_of_conductivity": 28}, "ground_state": {"method": "r²SCAN", "program": "dft", "energy_above_hull_meV_per_atom": 33, "magnetic_order": "none"}, "notes_on_the_results": {"notes": ["The conductivity would be 38% higher without four-phonon scattering, and unchanged in the relaxation-time approximation.", "Our own correction for the longest sound waves, which phono3py's mesh samples poorly, gives 12% of the conductivity.", "Tunnelling isn't calculated again for the mean values without four-phonon scattering, with one isotope of each element and in grains, but is held at 0.13 W/(m K).", "By the fitted force constants, the lowest optical mode at Γ is 32 cm⁻¹, with 43% of its kinetic energy on Ag, 36% on Cd and 15% on Se; and the lowest mode of the waves that double the cell, at q = (1, 0, 1/2), is 18 cm⁻¹, with 64% of its kinetic energy on Ag, 19% on Se and 14% on Cd. Under 40 cm⁻¹ the fit can be off by tens of cm⁻¹, and can hide a weak instability.", "At 300 K its phonons are strongly damped. Heat then also shifts their frequencies, which is left out, and can change the value by a third or more.", "A separate calculation of its harmonic spectrum, by frozen waves, found no imaginary mode at its own wavevectors."]}, "run_times": {"this_property": ["Drawing of randomly displaced supercells: 2 s on 4 vCPUs (AMD EPYC).", "r²SCAN single point, 96 runs: from 7 s (32 atoms, 12 k-points) to 28 s (40 atoms, 16 k-points) on 16 vCPUs (AMD EPYC), summing to 23 min.", "r²SCAN single point, 86 runs: from 15 s (24 atoms, 9 k-points) to 37 s (32 atoms, 9 k-points) on 4 vCPUs (AMD EPYC), summing to 38 min.", "r²SCAN DFPT permittivity and Born charges with their ground state (8 atoms, 128 k-points, further k-points of its own for the field's response): 66 s on 16 vCPUs (AMD EPYC).", "phono3py and FourPhonon, phonon Boltzmann transport with three-phonon scattering and randomly sampled four-phonon processes, after a fit of force constants to given forces (8 atoms, 1,210 three-phonon q-points): 4.5 min on 16 vCPUs (AMD EPYC).", "Together these used 10 vCPU-hours."]}}